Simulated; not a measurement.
{"formula": "Pd3Pt4Cu", "space_group": "C2/m", "property": "Bader charges", "method": {"name": "r²SCAN, with Bader's analysis of the density", "program": "our DFT code", "known_error": "In our tests on over 100 crystals, our DFT code's and VASP's mean charges of an element differed by 0.01 e in the median, and by about 0.3 e at most, in perchlorates, where our DFT code's match a calculation with all the electrons."}, "notes": ["A Bader charge is not an oxidation state: in a salt it's usually smaller, and in an alloy it also counts how the atoms share the space.", "Our own script averages the atoms' charges, and gives any maximum of the density on a bond between two like atoms of a non-metal or metalloid to those atoms.", "Electrons between the atoms, as in an electride, count as an atom's unless the density has a maximum there.", "The values leave out spin–orbit coupling."], "values": {"mean_charges_e": {"Pd": 0.11, "Pt": -0.19, "Cu": 0.44}, "mean_basin_volumes_Å3": {"Pd": 14.0, "Pt": 16.4, "Cu": 10.3}}, "structure": {"cell": {"a": 8.765, "b": 3.862, "c": 7.769, "beta": 116.55}, "sites": [["Pd", "2a", 0, 0, 0], ["Pd", "4i", 0.4969, 0, 0.2569], ["Pt", "4i", 0.2495, 0, 0.3788], ["Pt", "4i", 0.2506, 0, 0.8708], ["Cu", "2c", 0, 0, 0.5]], "relaxed_in": "r²SCAN", "starting_structure": "a calculated one from the Alexandria database"}, "ground_state": {"method": "r²SCAN", "program": "our DFT code", "energy_above_hull_meV_per_atom": 15, "magnetic_order": "none"}, "run_times": {"this_property": ["Our DFT code, r²SCAN single point with Bader charges (8 atoms, 810 k-points): 19 s on 16 vCPUs (AMD EPYC)."]}}